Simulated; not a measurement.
{"subject": "a clean grain boundary", "material": "Nb (bcc)", "boundary": "Σ55 (9-52)[11-2] symmetric tilt boundary", "method": "Plane-wave PAW DFT in our DFT code, at 0 K, without vibrations or spin–orbit coupling. The cell is a periodic bicrystal of 78 atoms, with two equivalent boundaries about 12 Å apart. r²SCAN relaxed its atoms (to 0.01 eV/Å, from a shaken start in place of the program's test for saddles) and its third vector, with the other two held at r²SCAN's bulk lattice. The boundary's energy is the bicrystal's excess over the perfect crystal, on the same k-points in the plane. The work of separation is the energy to part one boundary into two faces in the same repeat, so it has no plastic work and no larger reconstruction. The faces are as the cut leaves them, and may keep part of the boundary. r²SCAN relaxed the faces on a coarser mesh, and their energy is on the bicrystal's. The values in PBEsol and RPBE are single points on r²SCAN's structures, scaled evenly to each method's own bulk volume. The bicrystal's mesh has 54 k-points, a Gaussian smearing of 0.15 eV is extrapolated to none, and the smooth cutoff's middle is 450 eV in r²SCAN, 450 eV in PBEsol and 450 eV in RPBE. The search for lower electronic states was on for these energies.", "search": "Potentials only proposed the structures. 2,746 trials, many with annealing, varied the grains' slide and the boundary's number of atoms, in repeats of up to 2 coincidence cells. Most ran on the learned potential NEP89, and the learned potential PET-MAD ranked the best. The first two searches, which were independent, ended on the same energy. r²SCAN relaxed 4 candidates, and this is the lowest that ended soundly, or the simplest within 0.003 J/m² plus 0.7% of it. The cut is the weakest that the potential found among 81 flat and wavy ones.", "lab_check": "This sort missed its lab check, of clean boundaries in metals. The median of three of our higher-energy boundaries stood for a polycrystal. The energies were measured hot, and ours are at 0 K. Works of separation are unchecked.", "our_tests": "These are of samples from all our crystals. Of 62 boundaries searched again, about three times as long and from other seeds, 4 fell by 3 to 5% in energy and no other by over 1%. In 30, grains 1.7 times as thick changed the energy by 1.3% on average (at most 6.5%), and the excess volume by 0.03 Å (10% of its mean). Relaxing 13 again, with no symmetry and the program's own tolerances and test for saddles, left 12 within 0.5%, while one grain of the other transformed. On six, VASP's r²SCAN was within 3% of our DFT code's in the work of separation, and in the energy within 4%, or 0.003 J/m² for a twin of 0.02.", "geometry": {"relation": "The upper grain is the lower one turned by 180° about the boundary's normal.", "disorientation_deg": 38.6, "lower_grain's_directions": {"x": "[11-2]", "y": "[4 10 7]"}, "r²SCAN_lattice_constants_A": [3.303, 3.303, 3.303], "in_series": ["symmetric tilt about [11-2], at 38.6° (the tilt angle, which is 0° on (1-10))"]}, "boundary_energy_J_m2": {"r²SCAN": 1.246, "PBEsol": 1.348, "RPBE": 1.204}, "work_of_separation_J_m2": {"r²SCAN": 3.63, "PBEsol": 3.8, "RPBE": 3.08}, "agreement": "The methods agree on the sign of the boundary's energy, and span 12% of r²SCAN's value. The methods agree on the sign of the work of separation, and span 20% of r²SCAN's value.", "r²SCAN_plain_faces": {"about": "r²SCAN relaxed the perfect crystal's slab, 14 Å thick or more and in its smallest repeat, at the flat cut on this plane that the potential found weakest. Where the grains' planes differ, it's the mean of their two slabs. The work to those faces is the work of that cleaving less the boundary's energy.", "work_of_cleaving_the_perfect_crystal_J_m2": 4.87, "work_of_separation_to_those_faces_J_m2": 3.63}, "r²SCAN_form": {"about": "A bond joins atoms within 3.99 Å. An atom is disturbed if its nearest shells, of twelve or more atoms, lie, as a root mean square, over a tenth of the shortest bond from their places in either grain. A hole's radius is the distance from its middle to the nearest nucleus. Counts are for one boundary.", "excess_volume_A3_per_A2": 0.16, "repeat_in_coincidence_cells": 1, "repeat's_area_A2": 57.2, "the_boundary's_plane_is": "no mirror or glide plane", "disturbed_atoms_per_nm2": 31.5, "net_bonds_missing_per_nm2": 1.7, "bonds_cut_in_separation_per_nm2": 54.2, "shortest_distances_A": {"bicrystal": {"Nb–Nb": 2.52}, "bulk": {"Nb–Nb": 2.86}}, "roomiest_hole's_radius_A": {"bicrystal": 2.1, "bulk": 1.85}}, "r²SCAN_sites": {"about": "The 12 most disturbed of the boundary's unlike sites, and then the bulk's.", "columns": ["element", "height_over_the_boundary_A", "in_each_repeat", "bonds", "shortest_bond_A", "mean_bond_A", "voronoi_volume_A3", "bader_charge_e"], "rows": [["Nb", -0.33, 1, 13, 2.52, 3.07, 17.8, -0.23], ["Nb", -0.32, 1, 14, 2.54, 3.12, 18.8, -0.04], ["Nb", 0.7, 1, 13, 2.54, 3.06, 17.7, -0.21], ["Nb", 0.64, 1, 14, 2.53, 3.12, 18.7, -0.05], ["Nb", -0.52, 1, 15, 2.83, 3.2, 19.9, 0.16], ["Nb", -1.37, 1, 13, 2.53, 3.04, 17.6, -0.2], ["Nb", -1.33, 1, 13, 2.54, 3.01, 17.3, -0.1], ["Nb", 1.64, 1, 13, 2.54, 3.05, 17.9, -0.17], ["Nb", 0.83, 1, 15, 2.81, 3.2, 20.0, 0.19], ["Nb", -1.68, 1, 13, 2.78, 3.03, 18.5, -0.03], ["Nb", 2.08, 1, 13, 2.76, 3.0, 18.0, -0.05], ["Nb", 1.52, 1, 13, 2.52, 3.01, 17.8, -0.01], ["Nb", "bulk", null, 14, 2.86, 3.05, 18.0, 0.0]]}, "r²SCAN_other_forms": [{"repeat_in_coincidence_cells": 1, "boundary_energy_J_m2": 1.247, "excess_volume_A3_per_A2": 0.18}, {"repeat_in_coincidence_cells": 2, "boundary_energy_J_m2": 1.251, "excess_volume_A3_per_A2": 0.18}], "r²SCAN_structure": {"about": "The relaxed bicrystal, in Cartesian Å. One boundary lies at z = 12.44, and the other at about 0.", "cell": [[8.092, 0.0, 0.0], [-1.349, 7.072, 0.0], [0.0, 0.0, 24.884]], "atoms": ["Nb 3.32 6.85 0.64", "Nb 0.46 5.90 0.70", "Nb 7.47 0.51 0.83", "Nb 2.32 1.42 1.52", "Nb 5.16 2.36 1.64", "Nb -0.31 3.24 2.08", "Nb 2.38 4.16 2.19", "Nb 5.06 5.06 2.30", "Nb -0.42 5.99 3.10", "Nb 2.34 6.85 3.25", "Nb 6.37 0.67 3.43", "Nb 0.98 1.61 3.94", "Nb 3.70 2.53 4.16", "Nb 6.36 3.40 4.44", "Nb 1.02 4.27 4.87", "Nb 3.70 5.20 5.04", "Nb 6.36 6.09 5.41", "Nb 1.01 7.00 5.79", "Nb 5.03 0.82 6.00", "Nb 7.73 1.72 6.39", "Nb 2.34 2.64 6.74", "Nb 5.03 3.54 6.95", "Nb -0.33 4.44 7.34", "Nb 2.34 5.33 7.69", "Nb 5.02 6.25 7.90", "Nb 1.00 0.04 8.31", "Nb 3.66 0.91 8.56", "Nb 6.42 1.83 8.79", "Nb 1.01 2.79 9.29", "Nb 3.68 3.71 9.46", "Nb 6.46 4.53 9.67", "Nb 0.98 5.46 10.43", "Nb 3.64 6.34 10.61", "Nb 7.65 0.18 10.77", "Nb 2.17 1.08 11.07", "Nb 5.01 1.99 11.11", "Nb -0.01 2.99 11.92", "Nb 5.65 4.45 12.11", "Nb 2.78 3.64 12.12", "Nb 3.43 0.23 13.09", "Nb 6.29 1.17 13.14", "Nb -0.73 6.56 13.27", "Nb 4.42 5.65 13.96", "Nb 1.58 4.71 14.08", "Nb 7.05 3.83 14.52", "Nb 4.36 2.92 14.64", "Nb 1.68 2.01 14.74", "Nb 7.16 1.08 15.54", "Nb 4.41 0.22 15.69", "Nb 0.38 6.41 15.87", "Nb 5.77 5.46 16.39", "Nb 3.04 4.55 16.61", "Nb 0.38 3.67 16.89", "Nb 5.73 2.80 17.31", "Nb 3.05 1.88 17.49", "Nb 0.39 0.99 17.85", "Nb 5.74 0.08 18.23", "Nb 1.71 6.26 18.44", "Nb -0.99 5.36 18.83", "Nb 4.40 4.44 19.19", "Nb 1.72 3.54 19.39", "Nb 7.07 2.63 19.78", "Nb 4.40 1.74 20.13", "Nb 1.72 0.83 20.34", "Nb 5.74 7.03 20.75", "Nb 3.08 6.16 21.00", "Nb 0.32 5.24 21.23", "Nb 5.74 4.28 21.73", "Nb 3.06 3.36 21.90", "Nb 0.28 2.54 22.11", "Nb 5.76 1.61 22.87", "Nb 3.10 0.74 23.05", "Nb -0.91 6.89 23.21", "Nb 4.57 5.99 23.51", "Nb 1.74 5.08 23.55", "Nb 6.75 4.08 24.37", "Nb 1.09 2.62 24.56", "Nb 3.97 3.43 24.56"]}, "run_times": ["search for the boundary's low forms, on the learned potential NEP89 (in LAMMPS) and the learned potential PET-MAD, 2 runs: 322 to 817 s each on 16 vCPUs (AMD EPYC).", "r²SCAN relaxation of the bulk, in our DFT code (1 atoms): 16 s on 16 vCPUs (AMD EPYC).", "r²SCAN relaxation of one form of the boundary, with single points of it and of the perfect crystal, in our DFT code (160 atoms): 336 s on 32 vCPUs (AMD EPYC).", "r²SCAN relaxation of one form of the boundary, with single points of it and of the perfect crystal, in our DFT code, 3 runs (78 to 84 atoms): 353 to 644 s each on 16 vCPUs (AMD EPYC, Intel Xeon).", "r²SCAN single points of the bicrystal and the perfect crystal, in our DFT code, 2 runs (78 to 84 atoms): 1,301 to 2,662 s each on 16 vCPUs (Intel Xeon).", "search for the weakest cut, on the learned potential PET-MAD (78 atoms): 62 s on 16 vCPUs (AMD EPYC).", "r²SCAN relaxation and single point of the cleaved cell, in our DFT code (78 atoms): 881 s on 16 vCPUs (AMD EPYC).", "PBEsol relaxation of the bulk, in our DFT code (1 atoms): 12 s on 16 vCPUs (AMD EPYC).", "PBEsol single points of the bicrystal and the perfect crystal, in our DFT code (78 atoms): 27 s on one H100.", "PBEsol single point of the cleaved cell, in our DFT code (78 atoms): 1,051 s on 16 vCPUs (Intel Xeon).", "RPBE relaxation of the bulk, in our DFT code (1 atoms): 12 s on 16 vCPUs (AMD EPYC).", "RPBE single points of the bicrystal and the perfect crystal, in our DFT code (78 atoms): 778 s on 16 vCPUs (AMD EPYC).", "RPBE single point of the cleaved cell, in our DFT code (78 atoms): 454 s on 16 vCPUs (AMD EPYC).", "r²SCAN single points of the bicrystal and the perfect crystal, in our DFT code (160 atoms): 93 s on one H100.", "search for the perfect crystal's weakest flat cut, on the learned potential PET-MAD (45 atoms): 27 s on 8 vCPUs (Intel Xeon).", "r²SCAN relaxation and single point of the cleaved cell, in our DFT code (45 atoms): 23 s on one H100."]}